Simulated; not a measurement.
{"title": "Electromigration: the electrons' wind on Al as it jumps into a vacancy of Cu2Al3", "method": "Plane-wave PAW DFT, at 570 eV with a Fermi–Dirac smearing of 0.1 eV and no spin–orbit coupling, in a cell of 135 sites at the cold lattice. r²SCAN relaxed this named jump's ends, from shaken starts, and its path, by a nudged elastic band of five images that also tried three routes to the side, and searched its start and top for lower electronic states. Other routes through the crystal weren't searched here. On a spline through that band, and with no further relaxation, 11 images gave self-consistent Hamiltonians on 4×4×4 k-points, which the program projected on s, p and d orbitals on 2×2×2. The highest energy is that of a parabola through the top three. The wind is from our own script, and not from that program. It sets each Hamiltonian into the infinite crystal, solves for the scattered waves at the Fermi level (broadened by 0.06 eV) to all orders, fills them as a current would with one relaxation time for all, and sums their work on the atom and its yielding neighbours. Between images it interpolates the Hamiltonians by a cubic, and takes more points of that wherever the force peaks. PBEsol, RPBE and LAK take the same path, scaled to each one's own volume of the crystal, and start from the same spin state. This is a jump in the bulk, whereas atoms in a thin line mostly move along its boundaries and faces. LAK's energies aren't given.", "our tests": "From cells of 64 sites to ones of 108 or 125, r²SCAN's K changed by 1 to 11% for the own atoms of Al, Cu and Mo, by 9 µΩ·cm (over half of a value near zero) for Rh's, and by 40% for Ni in NiAl. From about 100 sites to twice as many, it changed by 7% for that jump and by 4% for one of Al in CuAl2. Twice as many images changed it by 2% or less for Mn in Cu and Nb in Al3Nb, by 3 and 12 µΩ·cm (17% and nearly all, of values near zero) for Ir in IrAl and Rh in RhSi, and by 6 to 48% for Co in Cu, Rh, Ir, W and Co2Si, whose electronic state seems to switch on the way. A band of 11 images changed it by at most 5% in five crooked jumps, and twice the broadening raised Mo's by 11%. On unrelaxed jumps in PBEsol, a rough second route through the program's own linear response gave the force at the top within about 15% in Cu and Al and 35% in Mo. The single relaxation time is untested, and matters most where electrons and holes nearly cancel.", "lab check": "This method missed its lab check. Against 14 firmly measured effective charges times resistivities, nearly all in noble or simple metals, the main method had the wrong sign in 1 (sodium, whose cold cell distorted), and erred by a factor of 1.7 on average, with a wrong sign counted as tenfold. Against 14 less certain ones it had the wrong sign in 4, and the factor was 3.3. In transition metals its sign was wrong in 3 of 4. Most measurements include the direct force, and laboratories differ severalfold. We found none for Ru, Mo, Rh, Ir, W or a compound.", "host": {"formula": "Cu2Al3", "structure": "D513", "space group": "P-3m1 (164)", "a, b and c in r²SCAN, Å": [4.102, 4.102, 4.992]}, "jump": {"sites": "from the Al site 1a to the Al site 2d", "length, Å": 2.94, "in units of a, b and c": [0.33, 0.67, 0.35], "its path, in r²SCAN": "With its copies this jump leads only within layers. By itself it then carries matter only that way, so K along the jump needn't be that of the drift. The path bends 0.8 Å off the straight line."}, "result": {"about": "K is the current's work over the whole jump, divided by the jump's length, the charge e and the current density. It's negative where the atom is pushed along the electrons' flow, towards the anode, and K over the metal's resistivity is the wind's part of this jump's effective charge Z*. The field's direct force isn't in it. An element's measured Z* combines all the jumps that carry it through the crystal, and a solute's also has the flow of vacancies around it.", "the wind's coefficient K, in µΩ·cm, for a current along the jump": {"r²SCAN": -15, "PBEsol": -24, "RPBE": -35, "LAK": -19}, "K with the Fermi level 0.05 eV lower and higher, in r²SCAN": [-16, -16], "direction": "The direction is uncertain, as a value lies within 20 µΩ·cm of zero or changes sign with the Fermi level.", "K for other currents, over the jump's length in their direction, in r²SCAN": {"along c": -4, "across c": -22}, "the size of its mean force at 10 MA/cm², in r²SCAN, eV/µm": 0.015, "the highest energy over the start, with no current, eV": {"r²SCAN": 0.53, "PBEsol": 0.43, "RPBE": 0.34}, "rates": {"about": "The common logarithm of (kT/h) exp(−E/kT), per second, for this jump once the vacancy is there, with the highest energy as E. The prefactor is assumed, so it may be a power of ten or two off. In our tests, larger cells changed such barriers by up to 7%, or by up to about 2.5 powers of ten at 105 °C.", "105 °C": {"r²SCAN": 5.8, "PBEsol": 7.2, "RPBE": 8.4}, "400 °C": {"r²SCAN": 9.2, "PBEsol": 9.9, "RPBE": 10.6}}, "the highest energy over the end, for the jump back, eV": {"r²SCAN": 0.79, "PBEsol": 0.63, "RPBE": 0.6}}, "along the path, in r²SCAN": {"the atom's progress along the jump at each image, Å": [0.09, 0.35, 0.62, 0.9, 1.21, 1.52, 1.83, 2.13, 2.42, 2.68, 2.91], "energy at each image, eV": [0.0, 0.08, 0.24, 0.39, 0.49, 0.53, 0.5, 0.36, 0.1, -0.15, -0.26], "K in each stretch between images, µΩ·cm": [6, -26, -69, -99, -83, -1, 47, 29, 26, 30], "its nearest atoms in r²SCAN, Å": {"at the start": ["2 Cu at 2.46", "1 Cu at 2.47", "1 Cu at 2.50", "2 Cu at 2.54", "2 Al at 2.89"], "at the top": ["2 Cu at 2.36", "1 Cu at 2.64", "2 Al at 2.72"]}, "the whole defect's resistivity, µΩ·cm per at.%": {"by our script, with Ziman's formula, along the jump": {"at the start": 13.2, "at the middle image": 15.2}, "at the start, as a mean over directions": {"by that formula": 13.2, "by the program's own solver, in r²SCAN": 12.0}}}, "series": ["The electrons' wind on the host atoms in conductors for wiring"], "structures, in r²SCAN": {"crystal": {"primitive vectors, Å": [[4.1021, 0.0, 0.0], [-2.051, 3.5525, 0.0], [0.0, 0.0, 4.9923]], "atoms, Å": ["Al 0 0 0", "Al 0 2.3683 1.7487", "Al 2.051 1.1842 3.2436", "Cu 0 2.3683 4.1957", "Cu 2.051 1.1842 0.7966"], "supercell, in primitive vectors": [[0, 3, 0], [-3, -3, 0], [1, -1, 3]]}, "the jump's two sites, Å": [[0.0, 0.0, 0.0], [0.0, 2.3683, 1.7487]], "the atom and its nearest at the start, from its first site": ["Al 0.001 0.039 0.102", "Cu -2.091 1.158 0.741", "Cu 2.093 1.159 0.741", "Cu 0.001 2.37 -0.703", "Cu 0.001 -2.362 0.796", "Cu 2.045 -1.179 -0.787", "Cu -2.045 -1.179 -0.787", "Al -2.05 -1.157 1.755", "Al 2.052 -1.155 1.755", "Al 2.024 1.201 -1.737", "Al -2.023 1.2 -1.735", "Al -0.002 -2.351 -1.737", "Al 1.905 1.266 3.178", "Al -1.913 1.262 3.181", "Al -0.002 -2.366 3.24", "Al 2.018 3.533 0.1", "Al -2.017 3.533 0.098", "Al 0.002 2.369 -3.214"], "the atom and its nearest at the top, from its first site": ["Al -0.001 0.818 1.556", "Cu -2.175 1.175 0.716", "Cu 2.173 1.174 0.717", "Cu 0.001 2.312 -0.624", "Al 2.115 1.223 3.217", "Al -2.118 1.223 3.217", "Al -2.101 -1.164 1.747", "Al 2.104 -1.162 1.747", "Cu -0.001 2.266 4.079", "Cu 0.001 -2.15 0.785", "Al 0 -0.021 4.954", "Al -0.002 -2.296 3.227", "Cu -2.028 -1.15 -0.76", "Cu 2.028 -1.15 -0.76", "Al -2.032 3.538 0.072", "Al 2.035 3.538 0.072", "Al -2.013 1.185 -1.731", "Al 2.012 1.187 -1.731", "Cu -2.095 -1.183 4.215", "Cu 2.093 -1.185 4.215", "Cu 0.002 4.759 0.746"]}, "run_times": ["r²SCAN relaxation of the perfect crystal (5 atoms): 18 s on 8 vCPUs (AMD EPYC).", "r²SCAN relaxations and nudged elastic band in the DFT code (134 atoms): 5,430 s on 16 vCPUs (Intel Xeon 6975P-C).", "r²SCAN single points along a jump, with their models in local orbitals, in the DFT code (134 atoms): 9,967 s on 32 vCPUs (Intel Xeon).", "PBEsol stresses of the perfect crystal, for its volume, in the DFT code (5 atoms): 31 s on 8 vCPUs (AMD EPYC).", "PBEsol single points along a jump, with their models in local orbitals, in the DFT code (134 atoms): 5,776 s on 32 vCPUs (AMD EPYC 9755).", "RPBE stresses of the perfect crystal, for its volume, in the DFT code (5 atoms): 31 s on 8 vCPUs (AMD EPYC).", "RPBE single points along a jump, with their models in local orbitals, in the DFT code (134 atoms): 3,695 s on 32 vCPUs (AMD EPYC).", "LAK stresses of the perfect crystal, for its volume, in the DFT code (5 atoms): 39 s on 8 vCPUs (AMD EPYC).", "LAK single points along a jump, with their models in local orbitals, in the DFT code (134 atoms): 6,627 s on 32 vCPUs (AMD EPYC 9755).", "r²SCAN residual resistivity in the DFT code (134 atoms): 1,254 s on 16 vCPUs (Intel Xeon)."]}